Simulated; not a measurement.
{"formula": "CsB3O5", "space_group": "P2_12_12_1", "property": "a U for most anions' p and metals' d shells, and the gap", "method": {"name": "ACBN0, starting from the crystal as relaxed in r²SCAN", "program": "Octopus 16.4; Quantum ESPRESSO 7.5", "run_in": "PBEsol+U by ACBN0", "as_run": ["Octopus calculated a U, less its J, for each shell below, from its own orbitals and occupations by ACBN0, self-consistently in PBEsol, without spin or spin–orbit coupling and with no atom moved."], "by_quantity": ["band gap: PBEsol with ACBN0's U's"], "in_general": "ACBN0 gives most anions' p shells and most metals' filled or filling d shells a U, from their Hartree–Fock energy, self-consistently in PBEsol without spin–orbit coupling. Its orbitals aren't orthogonalised, which can change gaps by 1 eV. A magnet starts from its ground state's order, and its orbitals' states aren't searched. On 67 crystals, four magnetic, our tests missed measured gaps by 0.5 eV on average, and by up to 2.4. Octopus calculates the U's and the bands, and Quantum ESPRESSO checks the gap with the same U's. Our own scripts read the gaps from them."}, "notes": ["Octopus calculated a U, less its J, for each shell below, from its own orbitals and occupations by ACBN0, self-consistently in PBEsol, without spin or spin–orbit coupling and with no atom moved.", "The band edges were sought on the k-mesh, and at the ground state's own edges and nearest valleys."], "values": {"band_gap_by_ACBN0_in_eV": 7.89, "mean_U_of_the_most_electronegative_anion's_p_shell_by_ACBN0_in_eV": 7.2}, "structure": {"cell": {"a": 6.047, "b": 8.48, "c": 9.599}, "sites": [["Cs", "4a", 0.0072, 0.2359, 0.1326], ["B", "4a", 0.0306, 0.9255, 0.8038], ["B", "4a", 0.071, 0.1472, 0.6445], ["B", "4a", 0.2364, 0.6275, 0.033], ["O", "4a", 0.0447, 0.7697, 0.7745], ["O", "4a", 0.0891, 0.5619, 0.944], ["O", "4a", 0.1277, 0.4804, 0.6026], ["O", "4a", 0.1682, 0.03, 0.7387], ["O", "4a", 0.2502, 0.2159, 0.5608]], "relaxed_in": "r²SCAN", "starting_structure": "a measured one from the Crystallography Open Database"}, "notes_on_the_results": {"notes": ["Hubbard U: O1 2p 7.16, O2 2p 7.32, O3 2p 7.01, O4 2p 7.21 and O5 2p 7.26 eV. No other shell gets one. A state counts towards a U by its share on that shell, so the U is smaller, often by half, where the shell's band mixes with another.", "Band gap: those U's give 7.89 eV (Quantum ESPRESSO, which checks it, gives 7.91 eV). It is indirect, and the least direct one is 7.91 eV. In plain PBEsol, on the same structure, the gap is 5.46 eV."]}, "run_times": {"this_calculation": ["Octopus, PBEsol ACBN0 self-consistent DFT+U ground state with a second run without U (36 atoms, 16 k-points, 36×50×58 real-space grid): 49 min on 16 vCPUs (AMD EPYC)."]}}